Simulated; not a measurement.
{"material": "amorphous Bi₅₀Ti₅₀ oxide", "nominal_atomic_percent": {"Bi": 18.18, "O": 63.64, "Ti": 18.18}, "how_its_cells_were_made": "The learned potential PET-MAD-S 1.6 cooled 6 melts of about 99 atoms (starting temperature 3200 to 4000 K) at 70 to 87 K/ps, with its pressure corrected to DFT's, to 45% of their starting temperature, and then to 300 K in a few ps. VASP, in r²SCAN+rVV10 without spin, then relaxed each glass's atoms and volume at 0 K. Springs kept the hot anions from pairing. So fast a quench leaves more disorder than a real glass has, and the composition may really crystallise or unmix.", "cell": "Number 2 of 6. One cell's values scatter about the glass's.", "atoms_in_the_cell": {"Bi": 18, "O": 63, "Ti": 18}, "structure": {"method": "A learned potential's quench, last relaxed in r²SCAN+rVV10 by our DFT code.", "cubic_cell_side_angstrom": 11.273, "positions_angstrom": {"Bi": [[9.78, 5.7, 0.29], [6.36, 8.03, 1.22], [4.61, 5.42, 4.36], [5.54, 6.22, 9.3], [1.2, 2.47, 10.83], [7.61, 3.15, 5.78], [2.87, 5.39, 0.74], [5.22, 2.53, 9.14], [6.91, 10.95, 7.25], [9.24, 2.81, 2.36], [3.91, 8.79, 7.27], [9.59, 8.28, 5.31], [8.44, 11.21, 3.97], [1.39, 10.59, 4.95], [0.56, 7.53, 8.06], [11.23, 2.93, 5.6], [0.54, 5.77, 3.33], [3.86, 11.1, 1.66]], "O": [[7.23, 3.16, 8.67], [2.75, 8.75, 4.64], [0.33, 0.91, 6.51], [5.28, 4.44, 10.95], [9.12, 10.45, 6.12], [4.18, 9.83, 10.97], [0.33, 1.3, 9.3], [5.48, 1.39, 7.21], [4.35, 8.88, 2.47], [9.74, 5.35, 2.58], [2.85, 6.35, 3.05], [4.63, 7.06, 0.15], [1.75, 3.76, 3.97], [0.19, 9.43, 6.28], [5.42, 7.29, 7.33], [1.99, 4.88, 9.93], [6.27, 4.99, 5.73], [5.86, 5.44, 2.6], [10.64, 10.11, 8.88], [1.86, 5.93, 7.34], [7.97, 1.09, 2.15], [9.59, 4.09, 6.41], [10.49, 7.63, 0.44], [5.17, 9.92, 8.51], [6.82, 9.45, 3.59], [11.13, 11.07, 3.39], [1.37, 3.19, 7.27], [5.79, 1.98, 0.65], [1.94, 0.51, 0.05], [10.38, 6.77, 6.62], [5.32, 7.42, 4.8], [6.81, 0.33, 9.78], [7.78, 3.84, 3.77], [2.03, 10.83, 8.52], [3.97, 3.54, 2.05], [9.77, 3.93, 9.12], [4.39, 2.49, 4.62], [9.09, 1.12, 7.86], [6.47, 10.49, 0.77], [2.04, 9.93, 2.01], [6.81, 0.77, 5.17], [7.84, 8.27, 6.45], [8.68, 1.84, 10.93], [7.79, 5.9, 7.71], [7.95, 6.61, 4.41], [4.37, 4.49, 8.29], [7.65, 3.98, 1.26], [3.58, 7.46, 9.14], [2.23, 7.51, 0.84], [9.34, 1.88, 4.57], [11.15, 1.79, 1.23], [7.97, 6.59, 1.25], [2.24, 1.21, 2.7], [5.22, 10.06, 5.97], [0.76, 5.11, 1.35], [2.87, 2.3, 9.02], [3.02, 0.79, 6.31], [4.4, 11.11, 3.89], [10.41, 6.41, 9.17], [11.11, 10.33, 0.55], [1.48, 8.98, 10.38], [0.64, 7.97, 2.78], [6.72, 8.39, 10.32]], "Ti": [[3.04, 2.71, 3.36], [0.82, 10.73, 9.92], [10.31, 11.07, 7.35], [2.46, 4.49, 8.25], [3.28, 8.28, 10.73], [5.83, 3.82, 1.22], [2.6, 8.2, 2.94], [9.48, 5.4, 7.86], [7.22, 0.9, 0.4], [1.96, 1.3, 7.8], [8.78, 2.42, 9.2], [5.94, 10.02, 10.2], [0.56, 8.63, 0.9], [0.65, 0.26, 1.81], [6.81, 6.79, 6.15], [4.71, 0.88, 5.44], [5.22, 9.28, 4.18], [7.84, 5.56, 2.95]]}}, "density": {"method": "The volume that VASP's r²SCAN+rVV10 gave after the learned potential's quench.", "known_error": "It was 4% from the measured density (root mean square) in 45 oxide glasses and dense films.", "g_per_cm3": 6.53}, "thermal_conductivity": {"method": "Calculated by the harmonic theory of Allen and Feldman, in r²SCAN+rVV10 without spin, by our plane-wave PAW DFT code. That relaxed the cell's atoms again at its volume, to 0.003 eV/Å, and found its force constants by perturbation theory, at 500 eV and Γ. They were interpolated to 4×4×4 wavevectors, with the long-ranged forces of the Born charges. A mode's diffusivity sums its couplings to the others by the heat flux, and we gave that sum's delta function a Gaussian's standard deviation of 1 meV, which is four spacings of the lower half of the modes. The modes have Bose–Einstein statistics, and the structure is frozen at every temperature. Anharmonicity, the long free paths of sound waves, any electrons' heat and a film's interfaces are left out.", "known_error": "It usually reads low, and it failed its check on films. For about 55 bulk oxide glasses at room temperature, it gave a median 0.8 of the measured value, and 0.65 to 1.1 for eight in ten. About a quarter of those were measured as diffusivities, which we multiplied by our own heat capacities. For 19 oxide and nitride films the median was 0.8 too, but that range was 0.5 to 1.6, and it predicted the changes between one laboratory's films no better than assuming none. In–Zn and In–Ga–Zn oxides read 0.45 to 0.75, and no oxide of Hf or Zr could be checked. Other temperatures are nearly unchecked, and the cold values can be much lower still, as Si₃N₄'s was at 100 K.", "cautions": ["Some of these results are doubtful; see the notes after them."], "at_300_k_w_per_m_k": 0.719, "along_x_y_and_z_at_300_k_w_per_m_k": [0.673, 0.753, 0.732], "by_temperature_w_per_m_k": {"100 K": 0.355, "150 K": 0.495, "200 K": 0.596, "250 K": 0.668, "300 K": 0.719, "400 K": 0.783, "500 K": 0.818, "600 K": 0.839}, "notes_on_the_results": {"cautions": ["In this cell, some interpolated modes away from Γ are imaginary, and are left out."]}}, "dielectric_response": {"method": "Perturbation theory in r²SCAN+rVV10 by our DFT code, on a shifted 2×2×2 mesh, with the ions' part from the harmonic modes at Γ. One soft mode can dominate that part in a cell.", "known_error": "These weren't themselves checked against measurements. In 356 oxide cells both constants were a median 2% above those of a method in VASP, whose static constant erred by about 25% against measured oxides. That one was 1.6 to 1.8 times too high for five of nine films with much La or Zr, and only 0.4 to 0.6 of the four highest measured constants, those of Nb₂O₅, SrTa₂O₆, LaLuO₃ and a bismuth borate.", "electronic_dielectric_constant": 5.33, "static_dielectric_constant": 34.7, "mean_born_charges_e": {"Bi": 4.44, "O": -2.67, "Ti": 4.9}}, "run_times": ["r²SCAN+rVV10 relaxation, perturbation theory with a field and Allen–Feldman sums in our DFT code (99 atoms): 828 s on 16 vCPUs (AMD EPYC)."]}